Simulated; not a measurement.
{"formula": "Ta2CTeS", "space_group": "P3m1", "property": "relaxed structure and formation energy", "method": {"name": "r²SCAN+rVV10", "program": "dft", "known_error": "On layered crystals in our tests, it missed measured formation enthalpies by 0.08 eV per atom and volumes by 1.9% on average. Its competing phases and elements may have used one too. Put on one zero, their energies agreed within 0.13 meV per atom in nine of ten, but about one magnetic run in fifty ended in another state."}, "notes": ["A learned potential took the relaxation's first steps, and DFT finished it. No distortion of lower symmetry was looked for, except any that an order of spins or orbitals brings, so the crystal may be unstable against one.", "The values with spin–orbit coupling rest on a further run, with no atom moved. All the others leave it out.", "The hull is built from a list of measured and predicted phases of these elements, in the same method. Most of those were relaxed by a learned potential and then loosely by DFT, which in a few left the potential's cell as it was.", "In our tests the cohesive energies of 22 transition metals missed by 0.4 eV per atom on average, and a compound carries its elements' errors in proportion.", "The states at the Fermi level are averaged over about 0.1 eV.", "A label such as Ta1 counts that element's sites, in the structure's order.", "Our list of phases has no other structure of this formula, so none was compared."], "values": {"formation_energy_eV_per_atom": -0.829, "energy_above_hull_meV_per_atom": 0, "cohesive_energy_eV_per_atom": 6.82, "band_gap_eV": 0.0, "states_at_fermi_level_per_eV_per_atom": 0.2, "unenhanced_sommerfeld_coefficient_mJ_per_K2_per_mol_of_atoms": 0.48, "density_g_per_cm3": 10.05, "volume_Å3_per_atom": 17.63, "magnetic_order": "none", "formation_energy_with_spin_orbit_eV_per_atom": -0.822, "band_gap_with_spin_orbit_eV": 0.0, "states_at_fermi_level_with_spin_orbit_per_eV_per_atom": 0.19, "dimensions_of_bonding": 2, "is_polar": true, "nearest_neighbours_Å": {"Ta–C": 2.21, "Ta–S": 2.49, "Ta–Te": 2.83}, "neighbours": {"Ta1": "3 C at 2.26 Å, 3 S at 2.49 Å and 3 Ta at 2.98 Å [TaC₃S₃ octahedron, angles 84 to 95°]", "Ta2": "3 C at 2.21 Å, 3 Te at 2.83 Å and 3 Ta at 2.98 Å [TaC₃Te₃ octahedron, angles 72 to 98°]", "C": "6 Ta (3 at 2.21 and 3 at 2.26 Å)", "Te": "3 Ta at 2.83 Å and 6 Te at 3.34 Å", "S": "3 Ta at 2.49 Å"}, "lowest_mixture_of_other_formulas": [{"formula": "Ta2CS2", "space_group": "P3m1", "share_of_atoms": 0.5, "formation_energy_eV_per_atom": -1.096, "structure_is_from": "our own calculations"}, {"formula": "Ta2CTe2", "space_group": "P-3m1", "share_of_atoms": 0.5, "formation_energy_eV_per_atom": -0.558, "structure_is_by_analogy": true}], "energy_above_that_mixture_meV_per_atom": -2}, "structure": {"cell": {"a": 3.336, "c": 9.148}, "sites": [["Ta", "1a", 0, 0, 0], ["Ta", "1b", "1/3", "2/3", 0.2482], ["C", "1c", "2/3", "1/3", 0.1286], ["Te", "1a", 0, 0, 0.4749], ["S", "1b", "1/3", "2/3", 0.8272]], "relaxed_in": "r²SCAN+rVV10", "before_relaxation": {"source": "a calculated one from the Open Quantum Materials Database", "space_group": "P3m1", "cell": {"a": 3.349, "c": 9.888}, "sites": [["Ta", "1a", 0, 0, 0], ["Ta", "1b", "1/3", "2/3", 0.2313], ["C", "1c", "2/3", "1/3", 0.12], ["Te", "1a", 0, 0, 0.4428], ["S", "1b", "1/3", "2/3", 0.8391]]}}, "notes_on_the_results": {"notes": ["Through its 3 C and 3 S, Ta1 shares edges with 9 Ta, and corners with 3 Ta (Ta–C–Ta 178°). Through its 3 C and 3 Te, Ta2 shares edges with 9 Ta, and corners with 3 Ta (Ta–C–Ta 178°).", "The strongest bonds, judged by their lengths, form layers, and the shortest contact between those is Te–S at 3.75 Å.", "The formation energy is relative to bcc Ta, graphite, trigonal Te and orthorhombic S₈.", "No lower state came from starting with parallel spins.", "It has no gap, as the valence and conduction bands overlap, by at least 0.51 eV.", "With spin–orbit coupling it has no gap, as the valence and conduction bands overlap by at least 0.56 eV. Without it there is none, as they overlap by at least 0.51 eV. The two overlaps come from different k-points, so a change in them needn't all be the coupling's."]}, "run_times": {"relaxation_and_ground_state": ["The learned potential PET-MAD, first guess at the structure, which DFT may not use (5 atoms): 17 s on 4 vCPUs (AMD EPYC).", "r²SCAN+rVV10 single point, 4 runs (5 atoms): from 4 s (432 k-points, light settings) to 7 s (432 k-points, spin-polarised, light settings) on 4 vCPUs (AMD EPYC), summing to 23 s.", "r²SCAN+rVV10 relaxation (5 atoms, 484 k-points, 7 steps): 24 s on 4 vCPUs (AMD EPYC).", "r²SCAN+rVV10 relaxation (5 atoms, 1,125 k-points, 4 steps): 11 s on 16 vCPUs (AMD EPYC).", "r²SCAN+rVV10 single point with band energies, 2 runs (5 atoms, 576 k-points): 9 s (bands at 298 k-points) and 15 s (bands at 848 k-points) on 16 vCPUs.", "r²SCAN+rVV10 single point with band energies (5 atoms, 576 k-points, bands at 27 k-points): 11 s on 4 vCPUs (AMD EPYC).", "r²SCAN+rVV10 single point with density of states (5 atoms, 243 k-points, 1,944-point k-mesh for the density of states): 17 s on 4 vCPUs (AMD EPYC).", "r²SCAN+rVV10+SOC single point with density of states (5 atoms, 243 k-points, 1,944-point k-mesh for the density of states): 13 s on 16 vCPUs (AMD EPYC).", "r²SCAN+rVV10+SOC single point with band energies (5 atoms, 243 k-points, bands at 11 k-points): 18 s on 4 vCPUs (AMD EPYC).", "Together these used 20 vCPU-minutes."]}}